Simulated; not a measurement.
{"formula": "Ba3Lu4O9", "space_group": "R32", "property": "core-level binding energy in X-ray photoemission", "of": {"line": "O 1s"}, "method": {"name": "HSE06 without the valence electrons' spin–orbit coupling, with a core electron taken out of one atom in a supercell of 64 atoms, and the valence electrons relaxed (ΔSCF)", "program": "dft", "known_error": "In our tests without moments, this calculation in HSE06 missed 25 measured lines of B to Ti by 0.45 eV on average, mostly on the low side."}, "notes": ["The hole leaves the supercell charged. The DFT code adds 0.51 eV for its periodic images, with the electrons' permittivity of 4.0 to 4.1 that it gives in r²SCAN.", "Counted from the valence band's top, an energy tells as much of that top as of the atom's charge, and a spectrum that is counted from the Fermi level would lie higher.", "The sites of O are numbered as the structure lists them, and a value without a site is the mean over its atoms.", "The energies are the calculation's own, with no measured line to set their scale. In the supercell, the DFT code's search for a lower state of the electrons was off. Satellites, vibrations and surfaces are left out.", "The remaining notes are on the crystal's structure and ground state.", "The gap in r²SCAN is typically 20 to 30% too narrow, by our tests."], "structure": {"cell": {"a": 5.999, "c": 24.889}, "sites": [["Ba", "3a", 0, 0, 0], ["Ba", "6c", 0, 0, 0.4183], ["Lu", "6c", 0, 0, 0.157], ["Lu", "6c", 0, 0, 0.2819], ["O", "9d", 0.5498, 0, 0], ["O", "18f", 0.0121, 0.4611, 0.4436]], "relaxed_in": "r²SCAN", "starting_structure": "a calculated one from the Open Quantum Materials Database"}, "values": {"binding_energy_from_the_valence_band_top_eV": 526.09, "binding_energy_from_the_valence_band_top_by_site_eV": {"O1": 526.03, "O2": 526.12}, "counted_from": "the valence band's top"}, "ground_state": {"method": "r²SCAN", "program": "dft", "energy_above_hull_meV_per_atom": 8, "magnetic_order": "none"}, "notes_on_the_results": {"notes": ["The same calculation in plain r²SCAN gives a mean of 527.78 eV. Part of that difference is the core's own, and alike in all of the element's crystals.", "The remaining notes are on the crystal's structure and ground state.", "The crystal lies 8 meV per atom above another structure of this formula, one from the Materials Project in space group R3."]}, "run_times": {"this_property": ["HSE06 single point (16 atoms, 16 k-points): 17 s on 16 vCPUs (AMD EPYC).", "r²SCAN DFPT permittivity and Born charges with their ground state (16 atoms, 49 k-points, 49-point k-mesh for the density and further k-points of its own for the field's response): 16 s on 16 vCPUs (AMD EPYC).", "pydefect, image-charge correction: 2 s on 4 vCPUs (AMD EPYC).", "HSE06 ΔSCF core-level binding energy from a ground state and a spin-polarised core-hole run, 2 runs (64 atoms, 4 k-points): 15 to 28 min each on 32 vCPUs (AMD EPYC).", "r²SCAN single point (16 atoms, 16 k-points): 8 s on 4 vCPUs (AMD EPYC).", "r²SCAN ΔSCF core-level binding energy from a ground state and a spin-polarised core-hole run, 2 runs (64 atoms, 4 k-points): 56 to 94 s each on 16 vCPUs (AMD EPYC).", "Together these used 24 vCPU-hours."]}}